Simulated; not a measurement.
{"formula": "Ca2Ge7O16", "space_group": "P-4b2", "property": "point defect", "of": {"defect": "interstitial Ca"}, "method": {"name": "r²SCAN supercell at one k-point, searched from several starting structures in PBEsol, relaxed in VASP, given its energies by single points in our DFT code, corrected for its size, and set against HSE06's band edges, with VASP's changes of energy in a larger supercell of 200 atoms", "program": "VASP 6.6.1 for the supercells' structures, with our DFT code for their energies, our DFT code for the band edges and the permittivity, and pydefect 0.10.1 for the correction", "known_error": "This sort of defect wasn't checked systematically, but donors' levels deeper than 0.1 eV were 0.4 eV from measured ones on average, and anion vacancies' 0.6 eV; formation energies were 0.5 eV off for Schottky and Frenkel pairs, nearly all in halides, and a like calculation of neutral oxygen vacancies was 0.8 eV off; those tests had no larger supercell. All those tests but the oxygen vacancies' had VASP's energies for the supercells, and not our DFT code's. The cells weren't relaxed again in our DFT code, which would usually change the energies only slightly."}, "notes": ["Charges from +2 to 0 were calculated, in a supercell of 100 atoms whose images lie 9.3 Å apart. There, at one mean-value k-point, away from Γ, VASP relaxed 29 defect structures with PBEsol, and then, with r²SCAN, the best at each charge that the defect held. A relaxation stops, often at its first step in the second functional, once it is predicted to gain under 4 meV more in the first or 8 meV in the second, and that gain is counted. One that runs out of steps may have up to 50 meV left. The size correction (after Kumagai and Oba) uses a static permittivity of 9.4 to 9.6 by axis.", "Only its likeliest places were calculated, so a lower one may have been missed. Only the nearest neighbours are listed, so longer bonds may be left out. HSE06 often makes so wide a gap too narrow, by a few tenths of an eV or, in the widest, by over 2 eV, so levels may lie further from one edge or both than is given, and one just inside the true gap may be missed. The edges' error also passes into the formation energies of charged states, and of those with a shallow or localised carrier.", "The remaining notes are on the crystal's structure and ground state.", "The gap in r²SCAN is typically 20 to 30% too narrow, by our tests."], "caution": "Some of these results are doubtful; see the notes after them.", "structure": {"cell": {"a": 11.372, "c": 4.651}, "sites": [["Ca", "4g", 0.1648, 0.6648, 0], ["Ge", "2d", 0, 0.5, 0.5], ["Ge", "4g", 0.3664, 0.8664, 0], ["Ge", "8i", 0.0666, 0.1875, 0.4904], ["O", "8i", 0.001, 0.3833, 0.2519], ["O", "8i", 0.0279, 0.2806, 0.7759], ["O", "8i", 0.0678, 0.8598, 0.3387], ["O", "8i", 0.1698, 0.2343, 0.2311]], "relaxed_in": "r²SCAN", "starting_structure": "a measured one from the Crystallography Open Database"}, "values": {"host_band_gap_eV": 5.05, "stable_charges": [2, 1], "further_charges_may_be_stable": true, "transition_levels": [{"charges": "+2/+1", "above_valence_band_eV": null, "below_conduction_band_eV": null}], "formation_energy_with_fermi_level_at_valence_band_top_eV": {"+2": -5.92, "+1": null}, "formation_energy_with_fermi_level_in_mid_gap_eV": -0.87, "growth_for_these_energies": {"favours_the_defect": "most", "chemical_potentials_from_elements_at_0_K_eV": {"Ca": -4.64}, "in_equilibrium_with": ["elemental Ge", "solid GeO₂ from the Materials Project", "solid CaGe₂O₅ from the Materials Project"]}, "opposite_growth": {"chemical_potentials_from_elements_at_0_K_eV": {"Ca": -6.27}, "in_equilibrium_with": ["O₂ gas at 1000 K and 1 bar", "solid GeO₂ from the Materials Project", "solid CaGe₂O₅ from the Materials Project"], "adds_to_formation_energy_eV": 1.63}, "unpaired_electrons": {"+2": 0, "+1": 1}}, "ground_state": {"method": "r²SCAN", "program": "our DFT code", "energy_above_hull_meV_per_atom": 2, "magnetic_order": "none"}, "notes_on_the_results": {"notes": ["Aligned by the mean electrostatic potential, HSE06's valence-band top lies 0.85 eV below r²SCAN's, and its conduction-band bottom 0.35 eV above r²SCAN's, whose gap is 3.86 eV with the supercell's settings. Unless it is said below, a deep level stays put while those edges move, so its depth changes by that edge's shift.", "The formation energies and levels are from single points in our DFT code with r²SCAN, at the same k-point, on the structures that VASP relaxed: the perfect cell's and the defect's at charges of +2, +1 and 0, and also as the trapped electron distorts it. The elements' energies are our DFT code's too, as the chemical potentials are. The structures, the spins, the orbitals that decide which states count, the band masses, the changes in the larger supercell and the relaxation that follows a capture are VASP's. So are r²SCAN's own gap and band edges above.", "With r²SCAN, VASP also relaxed the states that are stable or nearly so in a larger supercell, of 200 atoms whose images lie 14.7 Å apart, and corrected them likewise. That changed their energies by −0.05 eV at +2 and 0.00 eV at +1 with the electron trapped. The results include those changes, while the structures, the relaxation that follows a capture and any other state's energy are the first cell's. Counting from the valence-band top, the first cell alone gave (+2/+1) at 4.59 eV; (+1/0) not settled. Not all of that is settled.", "It isn't known whether the defect can turn negative.", "At a charge of +2, it has 4 O at 2.30 to 2.34 Å. At a charge of +1 the defect has the localised electron. 32% of its orbital is on one Ge, with 47% in all on three O nearby. The Ge's 4 bonds to O, of 1.74 to 1.80 Å, lengthen by between 0.06 and 0.25 Å. The Ge moves 0.19 Å relative to those neighbours.", "These energies put the crystal 2 meV per atom above its competing phases of other formulas, which is within the functional's error, so it is taken as level with them, which narrows the chemical potentials' range or fixes them. From its element at 0 K, whatever else that would form, it costs 4.64 eV less.", "The following capture's numbers are only for information, and aren't settled, since the energy of one of its two charges isn't. At a charge of +1 the defect can capture a hole from the valence-band top, which frees 4.64 eV. The atoms then move, by 3.7 amu^½ Å in mass-weighted distance, and give 2.12 eV to phonons, so the emission peaks at 2.52 eV. Of that relaxation, 0.36 eV is the correction for the cell's size, mostly for the ions' polarisation beyond it. The motion and its forces are only those within the cell. By the forces that set off that motion, the phonons' mean energy is 61 meV, and so the Huang–Rhys factor is 35. That makes the band 0.85 eV wide at half its height in the cold, and 0.93 eV at 300 K. The two states' parabolas cross 0.75 eV up, which is the classical barrier to capture without light. Any error in HSE06's gap passes into these energies.", "At a charge of 0 at least one starting structure didn't settle, or rearranged the whole cell, and is left out.", "These further numbers aren't settled. By r²SCAN's own states, at +2, +1 and 0, without the trapped one, the metastable (+1/0) lies 0.80 eV below the conduction-band bottom.", "At a charge of +1 the electron is loosely trapped. In our tests such ones came out up to 1.1 eV deeper than in HSE06, so that charge's energy and levels aren't settled. Whether a charge more negative than +1 is stable isn't known, since that turns on an energy that this method can't give.", "These numbers aren't settled, and are only for information. With the Fermi level at the valence-band top, the formation energy came out at −1.28 eV at a charge of +1 and 3.71 eV or less at 0. A bound isn't a run's energy, but that of the next charge with a weakly bound carrier added. A localised carrier's energy is from an orbital of the distorted cell without it, and moves with its band edge from r²SCAN to HSE06. Counted from the valence-band top, the runs put the level (+2/+1) at 4.64 eV.", "O₂ is taken as no richer than at 1000 K and 1 bar, and all else is at 0 K. With the Fermi level less than 2.96 eV above the valence-band top its energy is below zero, so it would form until it had pushed the Fermi level back."]}, "run_times": {"this_property": ["Our DFT code, r²SCAN single point (50 atoms, 16 k-points): 20 s on 4 vCPUs (AMD EPYC).", "Our DFT code, HSE06 single point with band energies (50 atoms, 8 k-points, bands at 3 k-points): 2.9 min on 16 vCPUs (AMD EPYC).", "Our DFT code, r²SCAN single point with band energies (50 atoms, 32 k-points, bands at 4 k-points): 15 s on 16 vCPUs (AMD EPYC).", "Our DFT code, r²SCAN DFPT Γ-point phonons, permittivity and Born charges with their ground state (50 atoms, 16 k-points, further k-points of its own for the field's response): 3.5 min on 16 vCPUs (AMD EPYC).", "pydefect, finite-size charge corrections, 26 runs: 2 to 8 s each on 4 vCPUs (AMD EPYC), summing to 93 s.", "Our DFT code, r²SCAN single point, 5 runs (1 k-point): from 27 s (100 atoms) to 79 s (101 atoms, spin-polarised, charged cell) on 4 vCPUs (Intel Xeon), summing to 4.3 min.", "Our DFT code, r²SCAN single point with band energies (50 atoms, 32 k-points, bands at 12 k-points): 72 s on 4 vCPUs (Intel Xeon).", "Its runs, timed or not, include those on the perfect crystal, and any on an element, but not those behind its hull of competing phases."]}}